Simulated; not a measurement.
{"formula": "Cs2PtF6", "space_group": "Fm-3m", "property": "Bader charges", "method": {"name": "r²SCAN, with Bader's analysis of the density", "program": "our DFT code", "known_error": "In our tests on over 100 crystals, our DFT code's and VASP's mean charges of an element differed by 0.01 e in the median, and by about 0.3 e at most, in perchlorates, where our DFT code's match a calculation with all the electrons."}, "notes": ["A Bader charge is not an oxidation state: in a salt it's usually smaller, and in an alloy it also counts how the atoms share the space.", "Our own script averages the atoms' charges, and gives any maximum of the density on a bond between two like atoms of a non-metal or metalloid to those atoms.", "The values leave out spin–orbit coupling.", "The remaining notes are on the crystal's structure and ground state.", "In our tests on compounds of Rh, Ir, Pd, Pt or Au with oxygen or a halogen, the gap in r²SCAN was typically 30 to 50% narrower than HSE06's, which may itself be too wide.", "With spin–orbit coupling a gap in r²SCAN is usually too narrow, so it needn't be nearer the real one than the gap without."], "structure": {"cell": {"a": 9.033}, "sites": [["Cs", "8c", 0.25, 0.25, 0.25], ["Pt", "4a", 0, 0, 0], ["F", "24e", 0.2157, 0, 0]], "relaxed_in": "r²SCAN", "starting_structure": "a calculated one from the Materials Project"}, "values": {"mean_charges_e": {"Cs": 0.94, "Pt": 1.98, "F": -0.64}, "mean_basin_volumes_Å3": {"Cs": 34.8, "Pt": 11.9, "F": 15.8}}, "ground_state": {"method": "r²SCAN", "program": "our DFT code", "energy_above_hull_meV_per_atom": 0, "magnetic_order": "none"}, "notes_on_the_results": {"notes": ["The basins leave out 4% of the cell, where the density is under 0.001 electrons per bohr³."]}, "run_times": {"this_property": ["Our DFT code, r²SCAN single point with Bader charges (9 atoms, 6×6×6 k-mesh): 5 s on 4 vCPUs (AMD EPYC)."]}}